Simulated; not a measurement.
{"formula": "ZnGa3ON3", "space_group": "P1", "property": "point defect", "of": {"defect": "Ga vacancy", "site": ["Ga", "1a", 0.5011, 0.0031, 0.5057]}, "method": {"name": "HSE06 supercell at one k-point, with the atoms held where r²SCAN left them after a search in PBEsol, and corrected for its size", "program": "VASP 6.6.1, with our DFT code for the band gap and the permittivities, and pydefect 0.10.1 for the correction"}, "notes": ["At a charge of −1 or above, the vacancy's holes can bond the anions around it in many ways. So further starting structures brought those anions together, or moved one towards the empty site. The most promising new structures, if any, were also relaxed in r²SCAN, and count where it finds them clearly lower. A still lower one isn't ruled out.", "Each charge's spin was chosen at a k-point that splits degenerate levels, and in PBEsol unless another came close there, so a higher one may be the true one. Only the nearest neighbours are listed, so longer bonds may be left out.", "The remaining notes are on the crystal's structure and ground state.", "The gap of an oxide of Zn, Cd, In or tetravalent Sn in r²SCAN is often half the real one."], "caution": "Some of these results are doubtful; see the notes after them.", "structure": {"cell": {"a": 6.395, "b": 6.395, "c": 10.393, "alpha": 90.03, "beta": 90.05, "gamma": 119.99}, "sites": [["Zn", "1a", 0, 0, 0], ["Zn", "1a", 0.1609, 0.8238, 0.2469], ["Zn", "1a", 0.4902, 0.496, 0.4992], ["Zn", "1a", 0.6615, 0.8387, 0.7503], ["Ga", "1a", 0.1494, 0.3239, 0.7559], ["Ga", "1a", 0.1569, 0.3376, 0.2557], ["Ga", "1a", 0.1579, 0.8303, 0.7543], ["Ga", "1a", 0.4832, 0.9973, 0.0055], ["Ga", "1a", 0.4829, 0.487, 0.0044], ["Ga", "1a", 0.5011, 0.0031, 0.5057], ["Ga", "1a", 0.6481, 0.828, 0.2561], ["Ga", "1a", 0.6577, 0.3231, 0.7541], ["Ga", "1a", 0.6584, 0.3285, 0.2543], ["Ga", "1a", 0.983, 0.4841, 0.5039], ["Ga", "1a", 0.985, 0.0023, 0.5061], ["Ga", "1a", 0.9913, 0.4963, 0.0042], ["O", "1a", 0.1554, 0.8286, 0.4501], ["O", "1a", 0.4846, 0.4846, 0.7016], ["O", "1a", 0.6442, 0.8216, 0.9498], ["O", "1a", 0.9831, 1.0011, 0.1995], ["N", "1a", 0.1498, 0.326, 0.4403], ["N", "1a", 0.1599, 0.338, 0.9402], ["N", "1a", 0.16, 0.8228, 0.9407], ["N", "1a", 0.4841, 0.9993, 0.69], ["N", "1a", 0.4898, 0.4957, 0.1915], ["N", "1a", 0.4992, 0.0016, 0.1899], ["N", "1a", 0.6564, 0.3294, 0.9406], ["N", "1a", 0.6594, 0.3262, 0.4404], ["N", "1a", 0.6602, 0.8367, 0.441], ["N", "1a", 0.9837, 0.4865, 0.19], ["N", "1a", 0.9896, 0.4962, 0.6905], ["N", "1a", 0.9998, 0.9996, 0.6908]], "relaxed_in": "r²SCAN", "starting_structure": "a calculated one from the Open Quantum Materials Database"}, "values": {"host_band_gap_eV": 2.61, "stable_charges": null, "transition_levels": [{"charges": "+3/+1", "above_valence_band_eV": 0.95, "below_conduction_band_eV": 1.66}, {"charges": "+1/-1", "above_valence_band_eV": null, "below_conduction_band_eV": null}, {"charges": "-1/-2", "above_valence_band_eV": null, "below_conduction_band_eV": null}, {"charges": "-2/-3", "above_valence_band_eV": null, "below_conduction_band_eV": null}]}, "ground_state": {"method": "r²SCAN", "program": "our DFT code", "energy_above_hull_meV_per_atom": 32, "magnetic_order": "none"}, "notes_on_the_results": {"notes": ["Charges from +3 to −3 were calculated, in a supercell of 96 atoms whose images lie 11.1 Å apart. There, at one mean-value k-point, away from Γ, VASP relaxed 48 defect structures with PBEsol, and then, with r²SCAN, the best at each charge that the defect held. A relaxation stops, often at its first step in the second functional, once it is predicted to gain under 4 meV more in the first or 8 meV in the second, and that gain is counted. One that runs out of steps may have up to 50 meV left. The size correction (after Kumagai and Oba) uses a static permittivity of 9.6 to 10.9 by axis. Of three sites it is on the one that is lowest at a charge of −3, by 0.03 and 0.91 eV in PBEsol. Its other charges were started only there, and on another site its levels may differ. Of the twelve sites that Ga has, only three were calculated.", "VASP then ran HSE06 on eight of the defect's structures and on the perfect cell, with the atoms held. Those are the states that were stable in r²SCAN or might become so, and the hybrid hasn't tested any other charge. The valence-band top is the perfect cell's highest level, moved by r²SCAN's step from its k-point to the true top, and the gap of 2.6 eV is HSE06's by our DFT code.", "A hybrid can put a charge's structures and spins in another order than r²SCAN does, and tends to favour bonds between anions. So any other one that r²SCAN had relaxed was to be repeated too, if by r²SCAN's differences of energy it would come within 0.2 eV of being stable in HSE06, or within 0.8 eV where it has more such bonds than r²SCAN's choice. That added one run, at a charge of 0, but that changes none of the stable states.", "The level (+3/+1) lies 0.95 eV above the valence-band top and 1.66 eV below the conduction-band bottom. It takes more than one electron at once (negative U), and there the charge +2 lies 0.24 eV higher.", "At a charge of −3, its 3 nearest N (at first 1.92 Å away) move about 0.15 Å outwards, and its nearest O (at first 2.00 Å away) moves about 0.3 Å outwards. At a charge of −2, with one unpaired electron and 62% of the atoms' spin on one N, its 3 nearest N (at first 1.92 Å away) move about 0.15 Å outwards, and its nearest O (at first 2.00 Å away) moves about 0.3 Å outwards. At a charge of −1, with two unpaired electrons and 83% of the atoms' spin on three N, its 3 nearest N (at first 1.92 Å away) move about 0.2 Å outwards, and its nearest O (at first 2.00 Å away) moves about 0.25 Å outwards. At a charge of +1, one N atom nearby moves 2.2 Å, into the empty site, and then has 2 N at 1.33 Å. At a charge of +3, one N atom nearby moves 2.0 Å, into the empty site, and then has 2 N at 1.31 to 1.35 Å.", "At a charge of +3, HSE06 leaves a force of 1.0 eV/Å, net of any in the perfect cell, on an atom, so that state might gain up to some tenths of an eV by relaxing.", "HSE06 often makes so wide a gap too narrow, by a few tenths of an eV or, in the widest, by over 2 eV, so levels may lie further from one edge or both than is given, and one just inside the true gap may be missed.", "Separate calculations, on this crystal or similar ones, suggest that, at a charge of −1, −2 or −3, the vacancy may have a lower structure than this search found, in which an atom of another element has left its own site for the empty one. So the values that this is estimated to change most aren't given, and others may be off by some tenths of an eV. The other values and notes are for the structures that were found, which may persist behind a barrier that wasn't calculated."], "on_the_method": {"known_error": "This sort of defect wasn't checked systematically, but donors' levels deeper than 0.1 eV were 0.3 eV from measured ones on average, and anion vacancies' 0.5 eV."}}, "run_times": {"this_property": ["Our DFT code, r²SCAN single point (32 atoms, 32 k-points): 27 s on 4 vCPUs (Intel Xeon 6975P-C).", "Our DFT code, HSE06 single point (32 atoms, 32 k-points): 8.1 min on 16 vCPUs (AMD EPYC).", "Our DFT code, r²SCAN single point with band energies (32 atoms, 60 k-points, bands at 4 k-points): 56 s on 16 vCPUs (Intel Xeon).", "Our DFT code, r²SCAN DFPT Γ-point phonons, permittivity and Born charges with their ground state (32 atoms, 60 k-points, 120-point k-mesh for the density and further k-points of its own for the field's response): 13 min on 16 vCPUs (AMD EPYC).", "pydefect, finite-size charge corrections, 68 runs: 1 to 3 s each on 4 vCPUs, summing to 2.5 min.", "Its runs, timed or not, include those on the perfect crystal, and the semilocal search for the defect's structures."]}}